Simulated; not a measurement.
{"formula": "Sr2Pd4In3", "space_group": "Cmce", "property": "optical response and colour of a metal", "method": {"name": "r²SCAN", "program": "dft", "known_error": "In our tests on 21 metals, its reflectance near 633 nm missed the measured one by 4 percentage points in the median, but by 19 to 28 in copper, TiN and AuAl₂, and in an earlier test by 38 in VN."}, "notes": ["The spectrum is that of independent particles, without local fields or spin–orbit coupling. The free electrons' damping isn't calculated, but taken as 0.1 eV. The transitions between bands are smeared by 0.1 eV, and their lifetimes, which would smooth peaks and dips, are left out.", "A reflectance is a flat surface's at normal incidence, and the colour is that of its mirror reflection in daylight. They and ε are means over polarisations. The film is free-standing and has that mean ε, and the sunlight is AM1.5G. The sphere is far smaller than the wavelength, and a value for a range is a mean over photon energy.", "The lowest plasmon is taken as the first energy at which ε₁ rises through zero with an ε₂ under 2, or under 5 if that zero is sharp. The strongest peak of energy loss can lie far higher. Over 8 eV ε₁ often grazes zero, so the plasmon can be many eV wide, and another zero could have counted. Its energy hasn't been tested against measurement."], "structure": {"cell": {"a": 6.141, "b": 16.696, "c": 7.682}, "sites": [["Sr", "8f", 0, 0.1036, 0.4165], ["Pd", "8e", 0.25, 0.4303, 0.25], ["Pd", "8f", 0, 0.1721, 0.0168], ["In", "4a", 0, 0, 0], ["In", "8e", 0.25, 0.2661, 0.25]], "relaxed_in": "r²SCAN", "starting_structure": "a calculated one from the Alexandria database"}, "values": {"unscreened_plasma_energy_of_free_electrons_eV": 3.67, "least_unscreened_plasma_energy_over_polarisations_eV": 3.49, "polarisation_of_plasmon_and_onset": "along c", "lowest_plasmon_eV": 11.34, "interband_onset_eV": null, "reflectance_percent": {"450 nm": 50, "550 nm": 58, "633 nm": 63, "650 nm": 64}, "permittivity_at_633_nm": {"ε1": -8.4, "ε2": 12}, "interband_ε2": {"0.5 eV": 108, "0.75 eV": 64, "1 eV": 37, "1.25 eV": 24, "1.5 eV": 16, "2 eV": 11, "3 eV": 7.4, "5 eV": 4.6}, "plasmonic_quality_−ε1/ε2_at_633_nm": 0.71, "colour_CIELAB": {"L*": 81, "a*": 3, "b*": 8, "C*": 8}, "sunlight_absorbed_by_an_opaque_piece_percent": 34, "daylight_through_a_10_nm_film_percent": 39, "width_of_hyperbolic_range_eV": 0.0, "absorption_of_a_small_sphere_in_water_um2_per_um3": {"400 to 700 nm": 28, "700 to 1350 nm": 5.0}, "mean_interband_ε2_from_800_to_2500_nm": 44}, "ground_state": {"method": "r²SCAN", "program": "dft", "energy_above_hull_meV_per_atom": 31, "magnetic_order": "none"}, "notes_on_the_results": {"notes": ["The free electrons' plasma energy is 3.67 eV (3.5 along a, 3.5 along b and 4.0 along c). The plasmon is given for light polarised along c, where the crystal conducts best. That polarisation's ε₁ first rises through zero at 6.70 eV, but with an ε₂ of 3.0 that is too damped to count as a plasmon. With such a loss a zero counts only if its width is under a fifth of its energy, and this one's width is 2.99 eV. The lowest zero that is sharp, or has little loss, is the plasmon at 11.34 eV.", "For light polarised along c, the ε₂ of the transitions between bands is already over 1 at 0.3 eV, the lowest energy that is looked at, so no onset is given. A clear window, in which it stays under 1 just above the plasmon, is looked for only where the plasmon lies under 5 eV.", "At 633 nm, depending on the polarisation, it reflects 60% along a, 65% along b and 64% along c, a contrast of 4 points by the unrounded values.", "The absorption of a small sphere of it in water has no strong, clear peak between 0.5 and 5 eV, but rises to 87 μm² per μm³ by 5 eV. The sphere's plasmon needs ε₁ near −3.5 and a small ε₂.", "From 4.05 eV to 4.62 eV, ε₁ is negative for one polarisation and positive for another, and that is the widest of several such stretches. But to count as hyperbolic it has to be larger in size than ε₂ in both, and no such range is 0.05 eV wide. Within that stretch it comes nearest at 4.36 eV, where ε is −1.0 + 4.5i along a, 0.67 + 5.6i along b and −1.9 + 5.7i along c."]}, "run_times": {"this_property": ["r²SCAN single point with independent-particle optics (18 atoms, 160 k-points, 80-point k-mesh for the optics, 304 bands, k·p interpolation between the k-points): 75 s on 16 vCPUs (Intel Xeon)."]}}